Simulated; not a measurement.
{"formula": "Ca3Ge(SO4)2(OH)6·3H2O", "space_group": "P6_3/mmc", "property": "lattice thermal conductivity", "of": {"temperature_K": 600}, "method": {"name": "the phonons' Boltzmann equation with three-phonon, four-phonon and isotope scattering, and wave-like tunnelling between branches, on forces from r²SCAN", "program": "The DFT code, phono3py 4.13 and FourPhonon 1.3, with our own scripts for the force constants", "known_error": "In our tests near 300 K, some in PBEsol, crystals that were too anharmonic for this method or had imaginary modes came out at 0.3 to 4 times the measured value."}, "notes": ["An element's sites are numbered in the order in which the structure lists them.", "Wavevectors q are in the reciprocal axes of the conventional cell.", "The remaining notes are on the crystal's structure and ground state.", "The gap in r²SCAN is typically 20 to 30% too narrow, by our tests."], "caution": "Some of these results are doubtful; see the notes after them.", "structure": {"cell": {"a": 8.486, "c": 10.824}, "sites": [["Ca", "6h", 0.1517, 0.3034, 0.25], ["Ge", "2a", 0, 0, 0], ["H", "12k", 0.156, 0.312, 0.5598], ["H", "12k", 0.4492, 0.8984, 0.6809], ["S", "4f", "1/3", "2/3", 0.0254], ["O", "4f", "1/3", "2/3", 0.6118], ["O", "6h", 0.508, 0.016, 0.25], ["O", "12k", 0.101, 0.202, 0.6099], ["O", "12k", 0.2382, 0.4764, 0.0685]], "relaxed_in": "r²SCAN", "starting_structure": "a measured one from the Crystallography Open Database"}, "values": {"conductivity_W_per_m_K": null}, "ground_state": {"method": "r²SCAN", "program": "dft", "energy_above_hull_meV_per_atom": 0, "magnetic_order": "none"}, "notes_on_the_results": {"notes": ["The conductivity isn't settled, since the calculation gives its phonons a mean width of 28.8% of their frequencies, counting none as over 100%, which is too wide for the method, whose limit is 8%. That width may be the method's error, since the crystal has stiff bonds, with phonons up to 3603 cm⁻¹, and where such bonds swing, as in a molecular ion, this method can overstate four-phonon scattering. Without four-phonon scattering, whose calculated rates are unsure once they are so high, the mean width would be 6.9%. The fitted force constants give no imaginary phonon.", "The solution itself came to 1.40 W/(m K), as a mean over directions. That and the figures below may be far off, and count as no values. In our tests, crystals that were too anharmonic mostly came out at 0.4 to 0.9 times their measured conductivities, but CuI at 4 times. The force constants were fitted to the forces in 20 randomly displaced supercells, with Born charges found by perturbation theory with r²SCAN.", "By direction, the solution came to 1.23 W/(m K) in the plane of a and b, and 1.75 along c.", "The heat capacity is 3.23 MJ/(m³ K). In displacements as large as classical thermal motion's, the cubic forces are 21% of the harmonic ones. The strongest bonds set that figure, which says little of a loosely held atom. Over all the modes, most of which carry little heat, the phonons' widths are on average 28.8% of their frequencies, and would be 6.9% without four-phonon scattering. Four-phonon collisions make 43% of the scattering of those that carry the heat.", "Half of the heat is carried by phonons below 71 cm⁻¹, and nine tenths below 295, in a spectrum that reaches 3603 and whose widest gap runs from 1694 to 3510. Half is carried by free paths of over 2.8 nm, in modes that hold 0.51% of the heat capacity. Half is carried by phonons that are faster than 2.8 km/s, and half by those that live longer than 0.76 ps. These medians follow whichever modes still carry the heat, so more scattering can raise them.", "By frequency, in steps of 100 cm⁻¹ from zero, the shares of the heat are 76, 9, 5, 3, 1 and 2%, with 3% above 600. By branch, counted from the lowest at each wavevector, the first 6 carry 26, 21, 3, 3, 1 and 5%, and the other 204 together 41%.", "These are the 8 modes with the largest shares of the heat on this mesh of 75 wavevectors, each with its number of equivalent wavevectors, its frequency, speed and lifetime, and their joint share: branch 7 at q = (1/5, 0, 1/3), ×12, 84 cm⁻¹, 5.1 km/s, 0.77 ps, 12.1%; branch 1 at q = (1/5, 0, 0), ×6, 27 cm⁻¹, 2.8 km/s, 3.4 ps, 8.2%; branch 2 at q = (1/5, 0, 0), ×6, 34 cm⁻¹, 3.6 km/s, 2.0 ps, 7.6%; branch 1 at q = (1/5, 1/5, 0), ×6, 49 cm⁻¹, 3.0 km/s, 2.1 ps, 4.7%; branch 1 at q = (1/5, 0, 1/3), ×12, 44 cm⁻¹, 2.9 km/s, 0.89 ps, 4.4%; branch 2 at q = (1/5, 1/5, 1/3), ×12, 62 cm⁻¹, 2.6 km/s, 1.3 ps, 3.9%; branch 6 at q = (0, 0, 1/3), ×2, 71 cm⁻¹, 6.3 km/s, 0.69 ps, 3.8%; branch 11 at q = (2/5, 0, 0), ×6, 96 cm⁻¹, 4.6 km/s, 0.73 ps, 3.4%. The modes nearest Γ also stand for the longer waves that the mesh misses, so their shares, and those of the lowest frequencies, depend on the mesh. The four-phonon rates are sampled at random, so the lifetime and share of a mode that is scattered mostly that way can be far off.", "It would be 33% higher without four-phonon scattering, the same with one isotope of each element, and the same by relaxation times. Tunnelling between modes gives 81% of it, or 1.1 W/(m K), which is left out of the shares of the heat above. Our own correction for the longest sound waves, which phono3py's mesh samples poorly, gives 4% of the conductivity. In grains of 100 nm, whose walls scatter every phonon, it is 1.39 W/(m K), or 99% as much. That includes 1.1 W/(m K) of tunnelling, which was calculated again with the walls' scattering added to the modes' widths. Of the heat in those grains, tunnelling aside, half is carried below 71 cm⁻¹ and nine tenths below 296, and the lowest three branches carry 48%. With tunnelling, the conductivity within such a grain is 1.22 W/(m K) along a, 1.22 along b and 1.74 along c. Tunnelling isn't calculated again for the mean values without four-phonon scattering and with one isotope of each element, but is held at 1.1 W/(m K).", "By the fitted force constants, the lowest optical mode at Γ is 58 cm⁻¹, moving the atoms mostly perpendicular to c, with 82% of its kinetic energy on O (67% on O4 and 10% on O2) and 16% on Ca; and the lowest mode of the waves that double the cell, at M, is 51 cm⁻¹, moving the atoms mostly perpendicular to c, with 56% of its kinetic energy on O (26% on O4 and 20% on O3), 19% on Ca and 16% on Ge. A mode can be low because its atoms are heavy, so these shares needn't show which atom is held most loosely.", "At 600 K its phonons are strongly damped. Heat then also shifts their frequencies, which is left out, and can change the value by a third or more. The widths and the four-phonon share may be too high, and the conductivity too low, since the crystal has stiff bonds, with phonons up to 3603 cm⁻¹, and where such bonds swing, as in a molecular ion, this method can overstate four-phonon scattering. Hydrogen's zero-point motion is large, and its effect on the force constants is left out. In our test, r²SCAN gave LiH 1.5 times its measured conductivity, and NaH 3 times a pressed pellet's.", "A separate calculation of its harmonic spectrum, by frozen waves, found no imaginary mode at its own wavevectors."]}, "run_times": {"this_property": ["Drawing of randomly displaced supercells: 6 s on 4 vCPUs (AMD EPYC).", "r²SCAN single point, 24 runs: from 15 s (210 atoms, 2 k-points) to 68 s (350 atoms, 4 k-points) on 16 vCPUs, summing to 12 min.", "r²SCAN DFPT permittivity and Born charges with their ground state (70 atoms, 3×3×3 k-mesh, further k-points of its own for the field's response): 39 s on 16 vCPUs (AMD EPYC).", "phono3py and FourPhonon, phonon Boltzmann transport with three-phonon scattering and randomly sampled four-phonon processes, after a fit of force constants to given forces (70 atoms, 75 three-phonon q-points): 11 min on 16 vCPUs (AMD EPYC).", "Together these used 6.2 vCPU-hours."]}}